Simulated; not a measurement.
{"formula": "Ti3AuC", "space_group": "Cmcm", "property": "electric field gradients and quadrupole couplings", "method": {"name": "r²SCAN", "program": "dft", "known_error": "These runs use's own PAW data, which differ from the ground state's."}, "notes": ["The gradients are for atoms at rest. Vzz is the tensor's principal value of largest size. A coupling is the size of eQVzz/h, for the isotope's tabulated quadrupole moment Q (Stone, IAEA, INDC(NDS)-0833, 2021). A site's number counts its element's sites in the structure's order.", "Spin–orbit coupling is left out, which can move the gradients at and beside Au. In our tests it moved some heavy elements' by next to nothing, and Bi's in Bi₂Se₃ by over half."], "caution": "Some of these results are doubtful; see the notes after them.", "values": {"sites": {"Ti1": {"Vzz_1e21_V_per_m2": -6.51, "asymmetry": 0.68, "isotope": "49Ti", "quadrupole_coupling_size_MHz": 38.9, "highest_NQR_line_MHz": 7.92}, "Ti2": {"Vzz_1e21_V_per_m2": 3.8, "asymmetry": 0.19, "isotope": "49Ti", "quadrupole_coupling_size_MHz": 22.7, "highest_NQR_line_MHz": 4.85}, "Au": {"Vzz_1e21_V_per_m2": 26.0, "asymmetry": 0.46, "Vzz_axis": "along a", "isotope": "197Au", "quadrupole_coupling_size_MHz": 344, "highest_NQR_line_MHz": 178}, "C": {"Vzz_1e21_V_per_m2": 0.29, "asymmetry": 0.01}}}, "structure": {"cell": {"a": 3.114, "b": 11.107, "c": 8.423}, "sites": [["Ti", "4c", 0, 0.0415, 0.25], ["Ti", "8f", 0, 0.3773, 0.0482], ["Au", "4c", 0, 0.7467, 0.25], ["C", "4a", 0, 0, 0]], "relaxed_in": "r²SCAN", "starting_structure": "a guess, made by putting other elements into another crystal's structure, and relaxing or resizing it with learned potentials"}, "ground_state": {"method": "r²SCAN", "program": "dft", "energy_above_hull_meV_per_atom": 29, "magnetic_order": "none"}, "notes_on_the_results": {"notes": ["By Löwdin's projections in the DFT code, Au's d orbitals hold 9.50 electrons, and dxy + dx²−y² − (dxz + dyz)/2 − dz² is −0.06, with z along the axis of Vzz. These counts move charge from anions to cations, so they compare only between sites with like neighbours, and to about 0.03 electron. A positive imbalance makes Vzz more positive, but uneven p orbitals, which aren't counted, often outweigh it.", "The gradient at Au is less sure than the known error says. Those of linear gold(I) were 11 to 38% too small, and those of square-planar gold(III) up to 1.9 mm/s off, most of all where the measured one is near zero.", "At Ti1, Ti2 and C, a coarser mesh of k-points may change the gradient by up to a quarter, or by 0.04 × 10²¹ V/m² where it is small.", "The remaining notes are on the crystal's structure and ground state.", "The crystal lies 29 meV per atom above another structure of this formula, one from Alexandria in space group Pm-3m."]}, "run_times": {"this_property": ["r²SCAN single point with electric field gradients (10 atoms, 2,880 k-points): 2.6 min on 4 vCPUs (Intel Xeon).", "r²SCAN single point with electric field gradients on a coarser k-mesh as a check (10 atoms, 1,280 k-points): 1.8 min on 4 vCPUs (Intel Xeon).", "r²SCAN single point (10 atoms, 648 k-points): 35 s on 4 vCPUs (AMD EPYC).", "Together these used 20 vCPU-minutes."]}}